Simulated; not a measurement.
{"formula": "Pd5Te2", "space_group": "C2/m", "property": "orbital make-up of the electronic states", "method": {"name": "r²SCAN, with Löwdin's projections of the states", "program": "our DFT code", "known_error": "In our tests on 61 crystals, our DFT code and VASP agreed within 0.05 eV on a centre and 1 point on a share nine times in ten, but another choice of orbitals often changes a share by 10 to 60% of itself, and typically moves a centre by 0.1 eV, or by 0.3 for an early metal's d and 0.7 for a metal's p."}, "notes": ["Our DFT code projects the states on free atoms' orbitals, made orthogonal by Löwdin's method, and our own script averages over energy, so counts and shares are approximate.", "A shell's centre is the mean energy of the middle 80% of its filled states, over all its element's atoms, and its marks are the means around their 10% and 90% points. Its count includes its share of the bonds, so a formally empty shell has one too.", "Energies are from the Fermi level, and states are counted down to −12 eV, or −17 for Te 5s and Te 5p. A shell may have gaps between its marks, so its centre is a mean and needn't be a level. Weight in a distant band can pull a mark far out, and the centre too.", "Densities of states are of both spins, and are converged to about 5%, except beside narrow peaks and in dips. Those at the Fermi level are averaged over about 0.1 eV, so beside a steep edge they take in its tail.", "The rest of the states lies in shells that aren't named, such as most elements' outer s, or in no orbital, as between the atoms. Most metals' empty p shells aren't projected on, so their neighbours' counts and shares take in part of that weight.", "These states are calculated without spin–orbit coupling, which would split Te 5p."], "values": {"filled_shells": {"Pd 4d": {"electrons_per_atom": 9.3, "centre_eV": -2.75, "lower_mark_eV": -4.9, "upper_mark_eV": -1.1}, "Te 5s": {"electrons_per_atom": 1.8, "centre_eV": -12.43, "lower_mark_eV": -13.3, "upper_mark_eV": -4.5}, "Te 5p": {"electrons_per_atom": 4.0, "centre_eV": -4.93, "lower_mark_eV": -6.7, "upper_mark_eV": -0.9}}, "states_at_the_fermi_level_per_eV_per_atom": 0.53, "mean_states_per_eV_per_atom_in_ranges_from_the_fermi_level": {"−1.5 to 0 eV": 0.95, "−0.3 to 0 eV": 0.57, "0 to 0.3 eV": 0.45, "0 to 1.5 eV": 0.38}, "shares_at_the_fermi_level_percent": {"Pd 4d": 52, "Te 5p": 29, "Te 5s": 6, "the rest": 12}, "states_at_the_fermi_level_per_eV_per_atom_of_its_element": {"Pd 4d": 0.39, "Te 5s": 0.12, "Te 5p": 0.54}}, "structure": {"cell": {"a": 14.025, "b": 5.945, "c": 6.563, "beta": 116.35}, "sites": [["Pd", "4g", 0, 0.2493, 0], ["Pd", "4i", 0.1204, 0, 0.8248], ["Pd", "4i", 0.4114, 0, 0.5779], ["Pd", "8j", 0.2287, 0.2516, 0.2581], ["Te", "4i", 0.1096, 0, 0.3968], ["Te", "4i", 0.3733, 0, 0.1381]], "relaxed_in": "r²SCAN", "starting_structure": "a calculated one from the Open Quantum Materials Database"}, "ground_state": {"method": "r²SCAN", "program": "our DFT code", "energy_above_hull_meV_per_atom": 32, "magnetic_order": "none"}, "notes_on_the_results": {"notes": ["Within 1.5 eV of the Fermi level the density of states, per eV and atom and averaged over about 0.1 eV, is highest (1.64) at −1.35 eV. Within 1.5 eV of the Fermi level it is lowest (0.087) at the upper end of that range."]}, "run_times": {"this_property": ["Our DFT code, r²SCAN single point with density of states (14 atoms, 294 k-points, 1,584-point k-mesh for the density of states): 72 s on 16 vCPUs (AMD EPYC)."]}}